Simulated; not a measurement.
{"formula": "SrPdIn", "space_group": "C2/m", "property": "Bader charges", "method": {"name": "r²SCAN, with Bader's analysis of the density", "program": "our DFT code", "known_error": "In our tests on over 100 crystals, our DFT code's and VASP's mean charges of an element differed by 0.01 e in the median, and by about 0.3 e at most, in perchlorates, where our DFT code's match a calculation with all the electrons."}, "notes": ["A Bader charge is not an oxidation state: in a salt it's usually smaller, and in an alloy it also counts how the atoms share the space.", "Our own script averages the atoms' charges, and gives any maximum of the density on a bond between two like atoms of a non-metal or metalloid to those atoms.", "Electrons between the atoms, as in an electride, count as an atom's unless the density has a maximum there."], "caution": "The crystal's structure or ground state is in some doubt; see the notes after the results.", "values": {"mean_charges_e": {"Sr": 1.36, "Pd": -1.01, "In": -0.35}, "mean_basin_volumes_Å3": {"Sr": 20.8, "Pd": 26.9, "In": 32.2}}, "structure": {"cell": {"a": 12.423, "b": 4.572, "c": 5.705, "beta": 99.82}, "sites": [["Sr", "4i", 0.1222, 0, 0.3175], ["Pd", "4i", 0.2087, 0, 0.8649], ["In", "4i", 0.4079, 0, 0.1895]], "relaxed_in": "r²SCAN", "starting_structure": "a calculated one from the Alexandria database"}, "ground_state": {"method": "r²SCAN", "program": "our DFT code", "energy_above_hull_meV_per_atom": 26, "magnetic_order": "none"}, "notes_on_the_results": {"notes": ["The remaining notes are on the crystal's structure and ground state.", "The crystal lies 26 meV per atom above another structure of this formula, one from the Materials Project in space group Pnma."]}, "run_times": {"this_property": ["Our DFT code, r²SCAN single point with Bader charges (6 atoms, 576 k-points): 49 s on 4 vCPUs (Intel Xeon)."]}}